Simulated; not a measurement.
{"kind": "a ferroelectric domain wall's energy and its barrier to moving", "material": "MgS", "phase": "wurtzite (P6₃mc), whose non-polar parent has flat hexagonal layers. That phase is assumed, and needn't be the stable one, nor switch in practice", "condition": "a bulk crystal strained across its polar axis, by +3% in both directions, with c relaxed, as in a film", "wall": "180° wall on (10-10), the zigzag inversion boundary IDB*", "method": "Plane-wave PAW DFT at 0 K, with no applied field and no zero-point energy, in our DFT code, whose builds are named with the runs below. The main method is r²SCAN+rVV10, on whose forces the structures were relaxed. The periodic cell has 36 sites and two walls, and is 32 Å long. Its first two vectors are the single domain's, and its third was free, under that domain's own stress, so that the energies are enthalpies. The two domains were joined at a plane and relaxed, from 3 starts. The learned potential PET-MAD then relaxed 15 shaken or shifted copies of one wall, and DFT tried 1 of the other forms that it found. The step is a climbing elastic band of 7 images, on which one wall moves by 3.58 Å to its next like place, everywhere at once. PET-MAD relaxed 4 starting paths, and DFT 1 of them, with steps that the potential proposed. All that was done again in r²SCAN and PBEsol, each from its own relaxed crystal. The values in LDA and HSE06 are single points on the main method's structures, stretched to each one's own lattice, which tend to agree better than separate relaxations would. Our DFT code's energies are on a 3×5×1 k-mesh through Γ, where the relaxations had it shifted, at a cutoff of 330 eV (300 in HSE06). Its search for lower electronic states was on for each of those points, which were closed shells, without spin. A real wall moves far more easily, by small nuclei and with the help of heat.", "numerical_checks": "In a few early wurtzites and PbTiO₃, VASP's wall energies and barriers on the same structures lay within 3% of these. In 19 walls a search three times as wide changed no energy by over 0.1%, and lowered no barrier by over 3.4 mJ/m² (7%). In short cells of 17 wurtzites and PbTiO₃ the RPA's wall energies lay 3 to 14% over r²SCAN's, and its barriers within 9%. In AgI, CuI and CuBr its energies were 25 to 290% higher, and its barriers up to 41%. In nine fluorites its energies lay within 3%, but for the Pbca wall's, which were about 10 mJ/m² (35 to 71%) lower, and its barriers were up to 54% higher. In longer cells GaN's values moved by under 1%, and the energy and barrier of PbTiO₃'s 90° wall by 1.5 and 11%.", "series": ["The 180° wall on (10-10), the zigzag inversion boundary IDB*, in bulk MgS that is strained across its polar axis, changing the biaxial strain"], "lab_check": "No measured barrier or binding energy was found, nor any directly measured wall energy, so those are unchecked. The main method met five of six marks on walls' structure and gap, which were set beforehand. At GaN's (10-10) wall one domain's Ga layers lie 7.5 pm along c from the other's N layers, against a measured 8 ± 1 (7% less), and the wall expands by 4.7 pm, against 0 ± 4, which is the miss (1.7% of the planes' spacing; Labat et al., doi:10.1021/acsnano.5b03857). That plane is lower than (11-20), as is seen. The gap there is unchanged within 0.4%, where luminescence suggests a fall of 0.55% (arXiv:1607.04036). That met its mark only barely, so small changes of a gap shouldn't be trusted. In GaN with 31% Sc, the steps between facing columns are 2% larger for the metals, and 15% smaller for N, than those imaged in a film that its authors modelled at that share (arXiv:2312.08645).", "wall_energy_mJ_per_m2": {"r²SCAN+rVV10": 67.1, "r²SCAN": 62.1, "PBEsol": 59.3, "LDA": 65.8, "HSE06": 58.1}, "barrier_to_one_step_mJ_per_m2": {"r²SCAN+rVV10": 120.4, "r²SCAN": 124.1, "PBEsol": 100.1, "LDA": 104.4, "HSE06": 120.3}, "agreement": "The methods agree on the sign of the wall's energy, and span 13% of the largest value. The methods agree on the sign of the barrier, and span 19% of the largest value.", "frame": "The wall lies in the xy plane, with the domain A above it and B below, and a step moves it upwards, so that B grows. From the non-polar parent, A's cations are shifted against its anions towards +x, and B's towards −x, and at a 90° wall both towards +z as well. A row is a line of atoms along x.", "in_r²SCAN+rVV10": {"single_domain": {"lattice_Å": {"a": 4.139, "c": 6.217}, "tensile_stress_GPa": {"a": 2.6, "c": 0.0}, "change_of_polarisation_as_the_wall_passes_by_Berry_phases_µC_per_cm2": 94.7}, "expansion_across_the_wall_pm": 6, "offset_of_A's_cation_lattice_from_B's_along_x_and_y_pm": [90, 0], "rows_across_the_wall": {"columns": "element, height above the wall (Å), shift along x (Å) from the middle of its three anions in the basal plane and the two along c", "rows": ["Mg -6.0 -0.645", "Mg -4.8 -0.649", "Mg -2.4 -0.635", "Mg -1.2 -0.557", "Mg 1.2 0.558", "Mg 2.4 0.635", "Mg 4.8 0.649", "Mg 6.0 0.645", "Mg 8.4 0.646"]}, "bonds_and_charges": {"about": "An ion's neighbours are the counter-ions within 1.27 times the mean of its three shortest bonds.", "in_a_domain": {"Mg": {"ions_by_number_of_neighbours": {"4": 2}, "shortest_mean_longest_bond_Å": [2.462, 2.472, 2.476], "least_and_most_Bader_charge": [1.68, 1.68]}, "S": {"least_and_most_Bader_charge": [-1.68, -1.68]}}, "within_2.9_Å_of_the_wall": {"Mg": {"ions_by_number_of_neighbours": {"4": 4}, "shortest_mean_longest_bond_Å": [2.463, 2.473, 2.491], "least_and_most_Bader_charge": [1.68, 1.68]}, "S": {"least_and_most_Bader_charge": [-1.68, -1.68]}}, "the_same_at_the_top_of_the_step": {"Mg": {"ions_by_number_of_neighbours": {"4": 3}, "shortest_mean_longest_bond_Å": [2.438, 2.512, 3.04], "least_and_most_Bader_charge": [1.68, 1.69]}, "S": {"least_and_most_Bader_charge": [-1.69, -1.68]}}}, "step": {"wall's_area_in_the_cell_Å2": 25.7, "images'_energies_meV": [0, 88, 193, 159, 109, 159, 193, 88, 0], "share_of_the_step's_dipole_by_formal_charges": [0.0, 0.11, 0.29, 0.39, 0.5, 0.61, 0.71, 0.89, 1.0], "furthest_move": "Mg, by 0.86 Å", "order": "The cell's 2 moving rows go one after another.", "field_that_would_tilt_every_image_below_the_start_to_first_order_MV_per_cm": 14.0}}, "in_r²SCAN": {"lattice_Å": {"a": 4.149, "c": 6.247}, "tensile_stress_GPa": {"a": 2.6, "c": 0.0}, "change_of_polarisation_as_the_wall_passes_by_Berry_phases_µC_per_cm2": 95.0}, "in_PBEsol": {"lattice_Å": {"a": 4.147, "c": 6.165}, "tensile_stress_GPa": {"a": 2.1, "c": 0.0}, "change_of_polarisation_as_the_wall_passes_by_Berry_phases_µC_per_cm2": 91.9}, "band_edges": {"about": "On the k-mesh, with the potentials lined up in the middles of the domains.", "r²SCAN+rVV10": {"gap_of_a_single_domain_eV": 3.731, "gap_of_the_cell_with_walls_eV": 3.693, "shifts_of_its_valence_and_conduction_edges_eV": [0.03, 0.0]}, "HSE06": {"gap_of_a_single_domain_eV": 4.135, "gap_of_the_cell_with_walls_eV": 4.099, "shifts_of_its_valence_and_conduction_edges_eV": [0.04, 0.0]}}, "structure_in_r²SCAN+rVV10": {"about": "The atoms within 5.5 Å of the plane where the domains were joined, in Å.", "cell": [[6.217, 0.0, 0.0], [0.0, 4.139, 0.0], [0.001, 2.069, 32.376]], "atoms": ["Mg 2.641 0.000 -4.811", "S 0.180 0.000 -4.793", "Mg -0.460 0.000 -2.396", "S 3.295 0.000 -2.423", "Mg 2.652 2.070 -1.247", "S 0.162 2.070 -1.208", "Mg 0.426 2.070 1.260", "S 2.917 2.070 1.222", "Mg 3.538 4.139 2.410", "S -0.217 4.139 2.436", "Mg 0.436 4.139 4.823", "S 2.897 4.139 4.808"]}, "run_times": ["r²SCAN+rVV10 relaxation of the unit cell in our DFT code, with starts or steps proposed by the learned potential PET-MAD, and its Berry phases, 2 runs (4 atoms): 26 to 68 s each on 8 vCPUs (AMD EPYC, Intel Xeon).", "r²SCAN+rVV10 relaxations and elastic bands of a clean wall in our DFT code, with starts or steps proposed by the learned potential PET-MAD (36 atoms): 398 s on 16 vCPUs (Intel Xeon).", "r²SCAN+rVV10 single points in our DFT code, with a search for lower electronic states (36 atoms): 19 s on 16 vCPUs (AMD EPYC).", "LDA relaxation of the unit cell in our DFT code, with starts or steps proposed by the learned potential PET-MAD, and its Berry phases, 2 runs (4 atoms): 21 to 32 s each on 8 vCPUs (AMD EPYC).", "LDA single points in our DFT code, with a search for lower electronic states (36 atoms): 19 s on 16 vCPUs (Intel Xeon).", "HSE06 relaxation of the unit cell in our DFT code, with starts or steps proposed by the learned potential PET-MAD, 2 runs (4 atoms): 14 to 16 s each on 8 vCPUs (AMD EPYC).", "HSE06 single points in our DFT code, with a search for lower electronic states (36 atoms): 286 s on 16 vCPUs (Intel Xeon 6975P-C).", "r²SCAN relaxation of the unit cell in our DFT code, with starts or steps proposed by the learned potential PET-MAD, and its Berry phases, 2 runs (4 atoms): 22 to 74 s each on 8 vCPUs (AMD EPYC, Intel Xeon).", "r²SCAN relaxations and elastic bands of a clean wall in our DFT code, with starts or steps proposed by the learned potential PET-MAD (36 atoms): 358 s on 16 vCPUs (AMD EPYC).", "r²SCAN single points in our DFT code, with a search for lower electronic states (36 atoms): 45 s on 16 vCPUs (Intel Xeon).", "PBEsol relaxation of the unit cell in our DFT code, with starts or steps proposed by the learned potential PET-MAD, and its Berry phases, 2 runs (4 atoms): 23 to 31 s each on 8 vCPUs (AMD EPYC).", "PBEsol relaxations and elastic bands of a clean wall in our DFT code, with starts or steps proposed by the learned potential PET-MAD (36 atoms): 146 s on 16 vCPUs (AMD EPYC).", "PBEsol single points in our DFT code, with a search for lower electronic states (36 atoms): 12 s on 16 vCPUs (AMD EPYC)."]}